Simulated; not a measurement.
{"formula": "C22H18Cr2HgO10", "space_group": "P-1", "property": "refractive index and optical absorption", "method": {"name": "r²SCAN+rVV10 by independent particles, moved to HSE06's gap, without excitons, local fields, phonons or spin–orbit coupling", "program": "dft", "known_error": "In our tests on three crystals of molecules or rare-gas atoms the refractive index was 6 to 9% too high, partly because their relaxed cells are denser than the measured ones."}, "notes": ["If p, d or f levels of Hg form a band edge, spin–orbit coupling mixes them, which can shrink the spread between polarisations.", "The onsets rest on HSE06's gap, which is too narrow in such crystals, and leave out excitons, which lower a real edge and so take back much of that error, or reverse it. In our two tests, that gap lay 0.3 and 0.4 eV above the measured edge of absorption.", "Coordinates of k are in the reciprocal axes of the conventional cell.", "The remaining notes are on the crystal's structure and ground state.", "In a crystal of molecules, the gap in r²SCAN+rVV10 was typically 35 to 45% narrower than by G₀W₀ in our tests."], "caution": "Some of these results are doubtful; see the notes after them.", "structure": {"cell": {"a": 6.091, "b": 7.481, "c": 13.657, "alpha": 96.07, "beta": 98.97, "gamma": 113.2}, "sites": [["Cr", "2i", 0.1995, 0.1299, 0.8425], ["Hg", "1a", 0, 0, 0], ["H", "2i", 0.0207, 0.3096, 0.1593], ["H", "2i", -0.0147, 0.4875, 0.3737], ["H", "2i", 0.1806, 0.7595, 0.528], ["H", "2i", 0.2782, 0.1622, 0.2783], ["H", "2i", 0.2282, 0.4616, 0.4517], ["H", "2i", 0.2748, 0.5604, 0.3406], ["H", "2i", 0.446, 0.8611, 0.8255], ["H", "2i", 0.4797, 0.1048, 0.6913], ["H", "2i", 0.4628, 0.8329, 0.4873], ["C", "2i", -0.0266, 0.8712, 0.3898], ["C", "2i", 0.0517, 0.8019, 0.796], ["C", "2i", 0.0044, 0.748, 0.1407], ["C", "2i", 0.0789, 0.0107, 0.6823], ["C", "2i", 0.0843, 0.122, 0.2672], ["C", "2i", 0.1828, 0.555, 0.4034], ["C", "2i", 0.2989, 0.8892, 0.7858], ["C", "2i", 0.3168, 0.0175, 0.7159], ["C", "2i", 0.2646, 0.7597, 0.4631], ["C", "2i", 0.3889, 0.3754, 0.8232], ["C", "2i", 0.4428, 0.2053, 0.9564], ["O", "2i", 0.1261, 0.6619, 0.1409], ["O", "2i", 0.1755, 0.226, 0.5652], ["O", "2i", 0.2012, 0.884, 0.3991], ["O", "2i", 0.3861, 0.7425, 0.9787], ["O", "2i", 0.5069, 0.5315, 0.81]], "relaxed_in": "r²SCAN+rVV10", "starting_structure": "a measured one from the Crystallography Open Database"}, "values": {"refractive_index_at_long_wavelengths": 1.93, "electronic_permittivity": 3.72, "refractive_index_at_589_nm": 2.03, "refractive_index_at_589_nm_by_polarisation": {"at 34° from b": 1.88, "at 23° from a": 1.97, "at 27° from c": 2.23}, "birefringence_at_long_wavelengths": 0.231, "birefringence_at_589_nm": 0.352, "abbe_number": 9.9, "onset_of_direct_absorption_at_1_per_μm_eV": 3.41, "onset_above_band_gap_eV": 0.02, "onset_of_direct_absorption_at_10_per_μm_eV": 3.41, "direct_absorption_at_589_nm_per_μm": 0, "efficiency_of_an_ideal_solar_cell_0.5_μm_thick_by_direct_absorption_percent": 1.6}, "ground_state": {"method": "r²SCAN+rVV10", "program": "dft", "energy_above_hull_meV_per_atom": 313, "magnetic_order": "none"}, "notes_on_the_results": {"notes": ["Every transition is moved up by 0.73 eV, which makes the least direct gap 3.41 eV, as in HSE06. That is also its band gap, to within 0.02 eV.", "The transition across r²SCAN+rVV10's least direct gap, at a point near k = (0.21, 0.33, −0.49), is allowed: its Kane energy 2|p|²/m is 1.72 eV, as a mean over polarisations.", "Some polarisation reaches 1 per μm at 3.41 eV, but from 3.97 to 4.13 eV none does, and only at 4.26 eV do they all. The first polarisation lies at 26° from c and the last at 39° from b, 88° apart. In between, the strongest absorption falls back to 0.00 per μm, at 4.04 eV.", "Up to 10 eV, the mean ε₂, smoothed by 0.1 eV, has 5 peaks, of which the lowest in energy and the most prominent are 6.8 at 3.5 eV, 4.6 at 5.4 eV, 4.0 at 6.6 eV and 3.3 at 7.1 eV.", "A weaker band lies below the main absorption, and the onset at 1 per μm may be either's.", "The remaining notes are on the crystal's structure and ground state.", "Its volume ends 7% smaller than in the measured structure from which it began. The calculation leaves out thermal and zero-point expansion."]}, "run_times": {"this_property": ["HSE06 single point with band energies (53 atoms, 18 k-points, bands at 10 k-points): 34 s on 32 vCPUs (Intel Xeon).", "r²SCAN+rVV10 single point with independent-particle optics (53 atoms, 32 k-points, 249 bands, k·p interpolation between the k-points): 80 s on 16 vCPUs (Intel Xeon).", "r²SCAN+rVV10 single point with independent-particle optics (53 atoms, 32 k-points, 1 k-point for the optics, 86 empty bands): 38 s on 16 vCPUs (Intel Xeon).", "Together these used 50 vCPU-minutes."]}}